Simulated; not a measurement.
{"formula": "Ag3GeO4", "space_group": "P-43n", "property": "magnetocrystalline anisotropy and orbital moments", "method": {"name": "r²SCAN with spin–orbit coupling, by second variation with a local stand-in for r²SCAN's exchange–correlation kernel in the spins' response", "program": "dft", "known_error": "On 20 ferromagnetic metals in our tests, given their measured structures and orders, it had the measured easy direction for 15 and the anisotropy constant within a factor of two for 10, but another order can reverse its sign."}, "notes": ["These values belong to the calculated collinear order, which may well not be the real one, and another order would have others.", "The finest k-mesh has 256 points, with 126 empty bands and a smearing of 0.1 eV.", "By its cubic symmetry the crystal has no anisotropy of second order.", "The remaining notes are on the crystal's structure and ground state.", "Without a U, r²SCAN can turn an insulating oxide or halide with moments into a metal.", "r²SCAN can give a metal moments that are too large, or that the real one lacks, and can choose the wrong order."], "caution": "The crystal's structure or ground state is in some doubt; see the notes after the results.", "values": {"anisotropy_constant_MJ_per_m3": null}, "structure": {"cell": {"a": 6.029}, "sites": [["Ag", "6c", 0.25, 0.5, 0], ["Ge", "2a", 0, 0, 0], ["O", "8e", 0.1696, 0.1696, 0.1696]], "relaxed_in": "r²SCAN", "starting_structure": "a calculated one, made by putting other elements into a structure from the Materials Project or the Crystallography Open Database and relaxing it with the learned potential PET-OMat"}, "ground_state": {"method": "r²SCAN", "program": "dft", "energy_above_hull_meV_per_atom": 21, "magnetic_order": "ferromagnetic"}, "notes_on_the_results": {"notes": ["None of the figures below is given as a value, since it is an oxide or a halide that comes out as a metal, which is often false and then spoils the anisotropy.", "Spin–orbit coupling is added to the collinear state by second variation. In r²SCAN the spin moments within atomic spheres are Ag 0.16, O 0.12 μB. The net spin moment gives μ₀M = 0.10 T.", "Orbital moments within atomic spheres, in second variation, with the spins along a, and positive where parallel to the atom's spin: Ag 0.031; O −0.004 μB.", "The remaining notes are on the crystal's structure and ground state.", "The Ag ions lie on a symmetry axis and, by a rough count from the net moment, may have their d level partly filled, and no run started from a Jahn–Teller distortion that alternates from ion to ion. So r²SCAN could have missed a gap that needs such a distortion, or an order of the orbitals or charges."]}, "run_times": {"this_property": ["r²SCAN single point with force-theorem magnetic anisotropy (16 atoms, 256 k-points, spin-polarised): 50 s on 16 vCPUs (AMD EPYC)."]}}